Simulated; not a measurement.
{"material": "Fm-3m NiSi₂(111) on Pmmn CuTe(001)", "family": "joints between two conductors", "design": {"substrate": "CuTe", "film": "NiSi2", "fit": 1}, "method": "One abrupt interface between two stoichiometric slabs in vacuum, at 0 K, with the film strained to the substrate. Indices are on the axes of each space group's standard setting. Each crystal was relaxed beforehand in r²SCAN+rVV10 in VASP. The learned potential PET-MAD ranked its faces and endings, and with D3 chose the arrangement, and but for magnetic metals and some other magnets set the film's thinning and inner displacements and each slab's far face, which DFT holds as they are. r²SCAN+rVV10 in our DFT code (PAW, 480 eV, dipole correction) relaxed up to 6 Å on each side of the interface, and the same atoms of each slab alone, for up to three pairs of endings. The values are those of the pair with the highest work of separation less the cost of its two cuts, which is the potential's less what the bare slabs gain in DFT.", "check_against_measurements": {"summary": "The works were compared with published values for 30 pairs. The 6 pairs of solid elements, whose values rest on estimated surface energies, were 0.27 J/m² off (root mean square), but the 24 of a metal on a carbide, nitride or boride, mostly measured as liquid drops and then raised by 28% (the median by which the solid metals' calculated surface energies exceed their liquids' measured surface tensions), were 1.3 J/m² too high on average, and their differences hardly beat predicting none (1.15 against 1.26 J/m²). The work functions of 41 faces, nearly all of elements, were 0.31 eV off, and 0.11 eV too low on average. Works between other compounds, and the distance, are unchecked. About a fifth of the library was added after this comparison: most of its magnets, ordered alloys and semimetals, every crystal of over 24 atoms, and those with Pr, Nd or a noble gas.", "properties": {"work of separation": {"bar": "missed, with an error in a change of 1.18 J/m², against a bar of 0.45 and 1.44 for predicting no change", "least_change_taken_as_resolved": "1.45 J/m²"}, "contact potential": {"bar": "missed, with an error in a change of 0.41 eV, against a bar of 0.30 and 0.82 for predicting no change", "least_change_taken_as_resolved": "0.45 eV"}}}, "warnings": ["Nothing tests how far the two crystals would react in time, or whether this interface could be grown. Other faces, endings or oxygen contents can give very different values."], "substrate": {"formula": "CuTe", "space_group": "Pmmn", "lattice_lengths_A": [3.195, 3.984, 7.101], "face": "(001)", "cells_in_the_ending": 1, "outer_planes_before_relaxing": "Te, Cu at 1.7 Å, Cu at 2.2 Å", "on_the_relaxed_bare_face": "each element's outermost atom lies at a depth of 0.0 Å for Te and 1.6 Å for Cu", "bare_work_function_eV": 4.72}, "film": {"formula": "NiSi2", "space_group": "Fm-3m", "lattice_lengths_A": [5.375, 5.375, 5.375], "face": "(111)", "cells_in_the_ending": 1, "outer_planes_before_relaxing": "Si, Ni at 0.8 Å, Si at 1.6 Å", "on_the_relaxed_bare_face": "each element's outermost atom lies at a depth of 0.0 Å for Si and 0.7 Å for Ni", "note": "The lattice lengths are the unstrained crystal's, and the bare levels the strained film's.", "bare_work_function_eV": 4.74}, "fit": "2 cells of NiSi₂(111) on 2 of CuTe(001), with [10-1] along [010], in 25.5 Å² and 40 atoms; the film is strained by +4.8% and −2.9% in the plane and −0.3% along its normal", "values": {"work_of_separation_J_per_m2": 0.48, "shortest_distance_across_A": 2.77, "contact_potential_eV": 0.02}, "standard_errors": {}, "definitions": {"work_of_separation_J_per_m2": "The energy to part the interface into two relaxed slabs, with the film still strained.", "shortest_distance_across_A": "The shortest distance between an atom of the substrate and one of the film.", "contact_potential_eV": "The film's work function less the substrate's, on the bare faces that join."}, "search": ["the learned potential PET-MAD, with D3's dispersion, relaxed 32 placings, and has a work of separation of 0.68 J/m² for this one", "CuTe ends, before relaxing and in one cell of its face, in Te, Cu at 1.7 Å, Cu at 2.2 Å", "NiSi₂ ends, before relaxing and in one cell of its face, in Si, Ni at 0.8 Å, Si at 1.6 Å"], "other_endings": [], "bonding": "shortest distance across 2.77 Å (Si–Te, the film's atom first); contacts within 1.17 times their covalent radii and 0.7 Å of both atoms' shortest: Si–Te 7.9 per nm² at 2.77–2.80 Å", "structure": {"cell_A": [[0.0, 3.984, 0.0], [-6.39, 0.0, 0.0], [0.0, 0.0, 38.4]], "symbols": "Te Cu Cu Te Te Cu Cu Te Te Cu Cu Te Te Cu Cu Te Si Ni Si Si Ni Si Si Ni Si Si Ni Si Si Ni Si Si Ni Si Si Ni Si Si Ni Si", "substrate_atoms": 16, "positions_from_the_learned_potential_A": [[-1.6, 3.97, 7.19], [-1.6, 1.98, 8.86], [-3.19, 3.98, 9.38], [-3.2, 1.98, 11.03], [-1.57, 3.98, 14.08], [-1.6, 1.99, 15.7], [-3.17, 0.02, 16.22], [-3.17, 1.95, 17.93], [-4.79, 3.97, 7.19], [-4.79, 1.98, 8.86], [-6.38, 3.98, 9.38], [-0.0, 1.98, 11.03], [-4.77, 3.98, 14.08], [-4.72, 1.99, 15.7], [-6.36, 3.96, 16.22], [-6.37, 2.03, 17.91], [-5.23, 0.92, 31.21], [-1.01, 0.92, 30.45], [-6.37, 2.91, 29.74], [-0.98, 0.91, 28.17], [-6.34, 2.91, 27.38], [-5.32, 0.91, 26.64], [-6.35, 2.91, 25.08], [-5.33, 0.92, 24.33], [-1.1, 0.9, 23.57], [-5.3, 0.96, 21.97], [-1.08, 0.83, 21.3], [-0.04, 2.86, 20.51], [-2.04, 2.91, 31.21], [-4.2, 2.91, 30.45], [-3.18, 0.92, 29.74], [-4.18, 2.91, 28.17], [-3.15, 0.91, 27.38], [-2.13, 2.91, 26.64], [-3.15, 0.9, 25.07], [-2.13, 2.89, 24.33], [-4.3, 2.92, 23.57], [-2.11, 2.84, 21.97], [-4.28, 2.97, 21.3], [-3.23, 0.95, 20.51]], "relaxed_positions_A": [[-1.6, 3.97, 7.19], [-1.6, 1.98, 8.86], [-3.19, 3.98, 9.38], [-3.2, 1.98, 11.03], [-1.52, 3.98, 14.12], [-1.55, 1.98, 15.73], [-3.14, 0.03, 16.27], [-3.11, 1.98, 17.96], [-4.79, 3.97, 7.19], [-4.79, 1.98, 8.86], [-6.38, 3.98, 9.38], [-0.0, 1.98, 11.03], [-4.74, 3.97, 14.12], [-4.68, 1.98, 15.72], [-6.33, 3.92, 16.26], [-6.3, 1.97, 17.94], [-5.15, 0.92, 31.24], [-0.93, 0.92, 30.49], [-6.29, 2.91, 29.78], [-0.9, 0.91, 28.21], [-6.26, 2.9, 27.42], [-5.24, 0.91, 26.67], [-6.34, 2.91, 25.1], [-5.32, 0.93, 24.36], [-1.11, 0.9, 23.58], [-5.38, 0.95, 21.97], [-1.17, 0.88, 21.32], [-0.11, 2.89, 20.55], [-1.96, 2.91, 31.24], [-4.12, 2.91, 30.49], [-3.1, 0.92, 29.78], [-4.1, 2.9, 28.21], [-3.07, 0.91, 27.42], [-2.05, 2.9, 26.67], [-3.14, 0.9, 25.1], [-2.13, 2.89, 24.36], [-4.3, 2.92, 23.58], [-2.18, 2.87, 21.97], [-4.37, 2.95, 21.32], [-3.31, 0.93, 20.55]], "largest_force_eV_per_A": 0.017}, "run_times": ["structure search with the learned potential PET-MAD and D3 (40 atoms): 95 s on 16 vCPUs (AMD EPYC).", "r²SCAN+rVV10 relaxation of a slab in our DFT code, 3 runs (16 to 40 atoms): 26 to 69 s each on 16 vCPUs (AMD EPYC, Intel Xeon).", "r²SCAN+rVV10 single point of a slab in our DFT code, 3 runs (16 to 40 atoms): 15 to 56 s each on 16 vCPUs (AMD EPYC, Intel Xeon)."]}